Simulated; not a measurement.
{"formula": "Pb2Sn3Se6", "space_group": "C2/m", "property": "electric field gradients and quadrupole couplings", "method": {"name": "r²SCAN+rVV10", "program": "dft", "known_error": "In our tests on 74 crystals, 83 quadrupole couplings of various elements lay typically 10% from the measured ones, and within 25% four times in five, though small ones can be far off."}, "notes": ["The gradients are for atoms at rest. Vzz is the tensor's principal value of largest size. A site's number counts its element's sites in the structure's order.", "Spin–orbit coupling is left out, which can move the gradients at and beside Pb and Sn. In our tests it moved some heavy elements' by next to nothing, and Bi's in Bi₂Se₃ by over half.", "We haven't compared a gradient at Pb with measurement, so the known error doesn't cover it."], "caution": "Some of these results are doubtful; see the notes after them.", "structure": {"cell": {"a": 7.392, "b": 12.158, "c": 7.453, "beta": 107.66}, "sites": [["Pb", "4g", 0, 0.1684, 0], ["Sn", "2c", 0, 0, 0.5], ["Sn", "4h", 0, 0.3302, 0.5], ["Se", "4i", 0.2171, 0, 0.2531], ["Se", "8j", 0.2254, 0.1587, 0.7213]], "relaxed_in": "r²SCAN+rVV10", "starting_structure": "a calculated one from the Alexandria database"}, "values": {"sites": {"Pb": {"Vzz_1e21_V_per_m2": 8.24, "asymmetry": 0.1, "Vzz_axis": "at 61° to its shortest bond (to Se)"}, "Sn1": {"Vzz_1e21_V_per_m2": -0.53, "asymmetry": 0.9}, "Sn2": {"Vzz_1e21_V_per_m2": -3.81, "asymmetry": 0.86}, "Se1": {"Vzz_1e21_V_per_m2": 9.59, "asymmetry": 0.05}, "Se2": {"Vzz_1e21_V_per_m2": 12.0, "asymmetry": 0.37}}}, "ground_state": {"method": "r²SCAN+rVV10", "program": "dft", "energy_above_hull_meV_per_atom": 68, "magnetic_order": "none"}, "notes_on_the_results": {"notes": ["By Löwdin's projections, Pb's p orbital along the axis of Vzz holds 0.53 electrons, and the two across it 0.57 each on average. These counts move charge from anions to cations, so they compare only between sites with like neighbours, and to about 0.03 electron. In our tests an imbalance of under 0.2 electron followed the gradient poorly.", "At Sn1, Sn2, Se1 and Se2, a coarser mesh of k-points may change the gradient by up to a quarter, or by 0.04 × 10²¹ V/m² where it is small.", "Where the asymmetry is near 1, Vzz's sign and axis say little.", "The remaining notes are on the crystal's structure and ground state.", "The ground state's bands, in r²SCAN+rVV10, touch or overlap only slightly, and that functional can close a real gap."]}, "run_times": {"this_property": ["r²SCAN+rVV10 single point with electric field gradients, 2 runs (11 atoms): 15 s (648 k-points) and 23 s (288 k-points) on 16 vCPUs.", "r²SCAN+rVV10 single point (11 atoms, 288 k-points): 11 s on 16 vCPUs (AMD EPYC).", "Together these used 13 vCPU-minutes."]}}